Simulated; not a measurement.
{"formula": "Hf2AuZn6", "space_group": "P-3m1", "property": "electric field gradients and quadrupole couplings", "method": {"name": "r²SCAN", "program": "dft", "known_error": "These runs use's own PAW data, which differ from the ground state's."}, "notes": ["The gradients are for atoms at rest. Vzz is the tensor's principal value of largest size. A coupling is the size of eQVzz/h, for the isotope's tabulated quadrupole moment Q (Stone, IAEA, INDC(NDS)-0833, 2021).", "Spin–orbit coupling is left out, which can move the gradients at and beside Hf and Au. In our tests it moved some heavy elements' by next to nothing, and Bi's in Bi₂Se₃ by over half."], "caution": "Some of these results are doubtful; see the notes after them.", "values": {"sites": {"Hf": {"Vzz_1e21_V_per_m2": 15.8, "asymmetry": 0.0, "isotope": "177Hf", "quadrupole_coupling_size_MHz": 1286, "highest_NQR_line_MHz": 276}, "Au": {"Vzz_1e21_V_per_m2": 7.28, "asymmetry": 0.0, "Vzz_axis": "along c", "isotope": "197Au", "quadrupole_coupling_size_MHz": 96.3, "highest_NQR_line_MHz": 48.2}, "Zn": {"Vzz_1e21_V_per_m2": 2.31, "asymmetry": 0.74, "isotope": "67Zn", "quadrupole_coupling_size_MHz": 6.82, "highest_NQR_line_MHz": 1.88}}}, "structure": {"cell": {"a": 5.39, "c": 5.752}, "sites": [["Hf", "2d", "1/3", "2/3", 0.1187], ["Au", "1a", 0, 0, 0], ["Zn", "6i", 0.1788, 0.8212, 0.6654]], "relaxed_in": "r²SCAN", "starting_structure": "a calculated one from the Alexandria database"}, "ground_state": {"method": "r²SCAN", "program": "dft", "energy_above_hull_meV_per_atom": 84, "magnetic_order": "none"}, "notes_on_the_results": {"notes": ["By Löwdin's projections in the DFT code, Au's d orbitals hold 9.66 electrons, and dxy + dx²−y² − (dxz + dyz)/2 − dz² is −0.04, with z along the axis of Vzz. These counts move charge from anions to cations, so they compare only between sites with like neighbours, and to about 0.03 electron. A positive imbalance makes Vzz more positive, but uneven p orbitals, which aren't counted, often outweigh it.", "The gradient at Au is less sure than the known error says. Those of linear gold(I) were 11 to 38% too small, and those of square-planar gold(III) up to 1.9 mm/s off, most of all where the measured one is near zero.", "At Hf and Zn, a coarser mesh of k-points may change the gradient by up to a quarter, or by 0.04 × 10²¹ V/m² where it is small."]}, "run_times": {"this_property": ["r²SCAN single point with electric field gradients (9 atoms, 3,150 k-points): 59 s on 4 vCPUs (Intel Xeon).", "r²SCAN single point with electric field gradients on a coarser k-mesh as a check (9 atoms, 1,617 k-points): 42 s on 4 vCPUs (AMD EPYC).", "r²SCAN single point (9 atoms, 9×9×9 k-mesh): 59 s on 4 vCPUs (Intel Xeon).", "Together these used 11 vCPU-minutes."]}}